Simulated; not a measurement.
{"formula": "V3Fe", "space_group": "Fm-3m", "property": "magnetic ground state among collinear orders", "method": {"name": "r²SCAN", "program": "dft", "known_error": "On metals of V to Ni other than oxides and halides in our tests, it told rightly whether a magnet has a net moment or is an antiferromagnet in 82 of 96, made strong magnets' net moments 14% too large on average, and gave moments to 13 of 22 that have no magnetic order. Its competing phases and elements may have used any of our builds. Put on one zero, their energies agreed within 0.13 meV per atom in nine of ten, but about one magnetic run in fifty ended in another state."}, "notes": ["The moments are spins alone, and a site's is that within a sphere whose radius is about 0.4 of its atom's shortest bond.", "A label such as V1 counts that element's sites, in the structure's order.", "Moments that are too large can reverse the polarisation's sign, as they do in iron.", "r²SCAN puts the magnetic metals Cr, Fe and Co too low in energy beside many of their compounds, so one that has been made can seem unstable, most of all where that element is among its competing phases.", "In our tests r²SCAN made most magnetic metals' net moments too large, a few by over half. A weak moment can be several times too large, and even a large one may not be real."], "caution": "Some of these results are doubtful; see the notes after them.", "structure": {"cell": {"a": 5.861}, "sites": [["V", "4a", 0, 0, 0], ["V", "8c", 0.25, 0.25, 0.25], ["Fe", "4b", 0.5, 0.5, 0.5]], "relaxed_in": "r²SCAN", "starting_structure": "a calculated one from the Open Quantum Materials Database"}, "values": {"magnetic_order": "ferrimagnetic", "kind_of_order_is_decided_in_this_method": true, "net_moment_μB_per_formula_unit": 0.7, "magnetisation_T": 0.16, "site_moments_μB": {"V1": 1.0, "V2": -0.87, "Fe": 1.73}, "spin_polarisation_at_fermi_level_percent": -58, "list_of_orders": [{"order": "the ground state's order (spins opposed in all of the V1–V2 pairs at 2.54 Å, all of the Fe–V2 pairs at 2.54 Å and none of the Fe–V1 pairs at 2.93 Å)", "energy_meV_per_magnetic_atom": 0}, {"order": "spins opposed in 1/3 of the Fe–V1 pairs at 2.93 Å (0.3 μB on only 1/3 of the V and 1.2 μB on Fe)", "energy_meV_per_magnetic_atom": 35}, {"order": "spins opposed in 3/4 of the Fe–V2 pairs at 2.54 Å (0.2 μB on only 2/3 of the V and 0.7 μB on Fe)", "energy_meV_per_magnetic_atom": 38}]}, "ground_state": {"method": "r²SCAN", "program": "dft", "energy_above_hull_meV_per_atom": 23}, "notes_on_the_results": {"notes": ["By their coarse meshes of k-points, the list's energies can be several meV off.", "The polarisation is averaged over about 0.1 eV, and is negative since it favours the minority spin.", "The crystal lies 23 meV per atom above another structure of this formula, one built by analogy with a form of Mn₃Fe, in space group P4/mmm.", "Another structure of this formula, one from the Materials Project in space group Pm-3n, lies 10 meV per atom below the crystal.", "Spins are opposed in all of the Fe–V2 pairs at 2.54 Å and in all of the V1–V2 pairs at 2.54 Å.", "This is the lowest state found from 16 collinear starts. The list's distances and energies, per V or Fe atom, are from rougher runs with fewer k-points, on the structure relaxed from parallel spins. Some spins of a parallel start turned over by themselves, so there is no relaxed parallel state to compare with. The list leaves out the state without moments, which lies at +39."]}}